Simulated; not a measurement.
{"material": "AlN with Si on 6.25% of the cation sites and compensating vacancies on 2.08% of the cation sites, as a (0001) film at -3% biaxial strain", "series": ["AlN with 3 X on cation sites and 1 cation vacancy, in a cell of 48 formula units, as a film at -3% strain: the element X changes", "AlN with 3 Si on cation sites and 1 cation vacancy, in a cell of 48 formula units, as a film: the strain changes"], "method": "Plane-wave PAW DFT in our DFT code, with static nuclei, in a neutral periodic cell of 48 formula units, Al44Si3N48. Structures were searched with the learned potential PET-MAD, which also proposed the steps, and relaxed on r²SCAN+rVV10's forces at the k-point (¼, ¼, ¼). Values in r²SCAN, PBEsol and LDA are each relaxed again in that functional, on its own lattice, and HSE06's are single points on the r²SCAN+rVV10 structures. Energies, gaps and charges are taken on four k-points that include Γ, after a search for lower electronic states, which also tries spin in the main method, and in the others if the gap is narrow. A gap is between the last filled and the first empty level there, a defect's included. The smooth cutoff is centred at 570 eV, or 510 eV in HSE06. The film is a bulk cell with no surfaces, whose plane is held at this strain from the same composition's stress-free wurtzite phase (positive is tensile). Its height is free. The cations are in one fixed quasi-random arrangement. VASP 6.6.1 repeated the r²SCAN+rVV10 points at (¼, ¼, ¼) and 600 eV. Coordinations are Hoppe's effective ones, with their weighted bond lengths. The dopants' and vacancies' sites aren't searched again in the reversed state, so it can differ in energy. Uniform reversal is a climbing elastic band on which the columns of atoms along c are held in step. The atoms are otherwise free. A barrier is its top over the starting state. That top wasn't tested for a second unstable direction, so a lower way may lie beside it. The polarisation is half the charge that a reversal moves along c, by Berry phases. Those phases, and the images' and the reversed state's energies, are at (¼, ¼, ¼). The steepest slope is the field along c at which the band's own path would run downhill throughout. Nothing is relaxed in a field, so it only estimates the intrinsic coercive field. Real films switch by nuclei and moving walls, at lower fields. The free path holds no atoms, and its barrier depends on the cell's size. It was searched with PET-MAD, on which its way between the saddles rests. The other methods have only the saddle that is highest in the main one.", "known_errors": ["The checks against measurements give mean differences, for r²SCAN+rVV10 unless another method is named. Our marks were set beforehand. A value's is in brackets, and changes between compositions or stresses have to be within 50% of their size, with 80% going the right way.", "The polarisation, against the remanent one of AlScN, AlBN, AlYN, AlGdN, GaScN and ZnMgO films: 7% off on 15 values (mark 10%); the changes are 37% off; 6 of 6 go the right way. This met our marks.", "The steepest slope of a uniform reversal's energy against its polarisation, in stress-free cells, against alloy films' coercive fields: 4.0 times as large on 9 values (mark 50%). This missed our marks. In clamped AlScN it's 6 times. Films switch by nuclei and moving walls.", "That slope's relative changes, against those of coercive fields: the changes are 39% off; 12 of 14 go the right way. This met our marks.", "Barriers have no measured values. Other dopants weren't checked, nor the effects of vacancies.", "VASP's r²SCAN+rVV10 differs by 1% on 6 barriers (of 228 meV per formula unit on average).", "In undoped crystals, on 24 barriers (of 409 meV per formula unit on average), the differences from the RPA are 3% for r²SCAN+rVV10, 4% for r²SCAN, 8% for PBEsol, 4% for LDA and 2% for HSE06.", "The free path is searched twice, the second time harder, and the lower sound one is kept. ", "Our DFT code warns that the Berry phases' mesh is coarse, but 2×2×4 k-points changed 7 polarisations by 0.2% at most.", "Another quasi-random arrangement of the dopants changed 12 uniform barriers by 4% on average, and 19 meV per formula unit at most."], "starting_state": {"r²SCAN+rVV10": {"a_A": 3.002, "c_A": 5.043, "c_over_a": 1.68, "mean_u": 0.3735, "least_and_most_buckling_of_a_column_A": [0.46, 0.74], "volume_per_cation_site_A3": 19.68, "by_element": {"Al": {"coordination": 4.0, "bond_A": 1.858, "bader_charge_e": 2.5}, "Si": {"coordination": 3.9, "bond_A": 1.741, "bader_charge_e": 3.18}, "N": {"coordination": 3.9, "bond_A": 1.847, "bader_charge_e": -2.49}}, "mean_stress_in_the_plane_GPa": -16.1}, "gap_eV": {"r²SCAN+rVV10": 3.4, "HSE06": 4.16}}, "uniform_reversal": {"by the layered hexagonal structure": {"motion": "Each buckled layer flattens, and buckles the other way.", "barrier_meV_per_formula_unit": {"r²SCAN+rVV10": 638.6, "r²SCAN": 636.7, "PBEsol": 599.9, "LDA": 618.0, "HSE06": 633.1, "r²SCAN+rVV10 in VASP": 641.0}, "polarisation_uC_per_cm2": {"r²SCAN+rVV10": 151.5, "r²SCAN": 151.0, "PBEsol": 150.7, "LDA": 153.3}, "steepest_slope_as_a_field_there_and_back_MV_per_cm": {"r²SCAN+rVV10": [49.6, 49.8], "r²SCAN": [49.9, 50.1], "PBEsol": [46.1, 46.3], "LDA": [47.8, 48.1]}, "reversed_state's_energy_meV_per_formula_unit": {"r²SCAN+rVV10": -0.2, "r²SCAN": -0.2, "PBEsol": -0.2, "LDA": -0.2}, "r²SCAN+rVV10": {"anions'_mean_travel_against_the_cations_A": 1.279, "effective_charge_of_an_anion_over_that_travel_e": -2.91, "images": {"charge_switched_uC_per_cm2": [0.0, 6.4, 18.6, 39.5, 70.4, 109.1, 151.5, 195.2, 235.2, 266.3, 286.3, 297.2, 302.9], "energy_meV_per_formula_unit": [0.0, 24.0, 93.1, 215.2, 395.8, 568.3, 638.9, 564.1, 381.6, 197.4, 80.6, 20.3, -0.2], "largest_force_left_eV_per_A": 0.06}}, "top": {"r²SCAN+rVV10": {"a_A": 3.002, "c_A": 4.673, "c_over_a": 1.557, "mean_u": 0.5, "least_and_most_buckling_of_a_column_A": [0.0, 0.0], "volume_per_cation_site_A3": 18.24, "by_element": {"Al": {"coordination": 3.2, "bond_A": 1.76, "bader_charge_e": 2.52}, "Si": {"coordination": 3.5, "bond_A": 1.671, "bader_charge_e": 3.21}, "N": {"coordination": 3.2, "bond_A": 1.754, "bader_charge_e": -2.51}}, "mean_stress_in_the_plane_GPa": -52.7}, "gap_eV": {"r²SCAN+rVV10": 4.03, "HSE06": 4.76}}}}, "lowest_free_path_found": {"search": "PET-MAD relaxed 10 paths, towards 1 reversed state. The one that was kept, by its r²SCAN+rVV10 top, began as the route by the layered hexagonal structure, taken by single columns. It has 26 high summits in PET-MAD, of which r²SCAN+rVV10 refined 1.", "barrier_meV_per_formula_unit": {"r²SCAN+rVV10": 80.5, "r²SCAN": 76.2, "PBEsol": 80.0, "LDA": 83.5, "HSE06": 76.9, "r²SCAN+rVV10 in VASP": 81.0}, "r²SCAN+rVV10": {"barrier_eV_per_cell": 3.86, "barrier_over_the_lowest_uniform_one": 0.13, "columns_at_the_top": {"under a fifth of the way": 16, "on their way": 1, "over four fifths of the way": 7}}, "top": {"r²SCAN+rVV10": {"a_A": 3.002, "c_A": 5.149, "c_over_a": 1.715, "mean_u": 0.4503, "least_and_most_buckling_of_a_column_A": [-0.8, 0.8], "volume_per_cation_site_A3": 20.09, "by_element": {"Al": {"coordination": 3.9, "bond_A": 1.85, "bader_charge_e": 2.51}, "Si": {"coordination": 3.9, "bond_A": 1.734, "bader_charge_e": 3.19}, "N": {"coordination": 3.8, "bond_A": 1.84, "bader_charge_e": -2.5}}, "mean_stress_in_the_plane_GPa": -16.6}, "gap_eV": {"r²SCAN+rVV10": 3.51, "HSE06": 4.28}}}, "changes": {"from": "AlN with Si on 6.25% of the cation sites and compensating vacancies on 2.08% of the cation sites, as a (0001) film at 0% biaxial strain", "the barrier to uniform reversal by the layered hexagonal structure, in meV per formula unit": {"r²SCAN+rVV10": 231.4, "r²SCAN": 224.1, "PBEsol": 229.6, "LDA": 241.1, "HSE06": 228.8, "methods_agree_on_the_sign": "yes"}, "the barrier on the lowest free path found, in meV per formula unit": {"r²SCAN+rVV10": 9.0, "r²SCAN": 8.2, "PBEsol": 9.9, "LDA": 10.4, "HSE06": 8.5, "methods_agree_on_the_sign": "yes"}, "the polarisation that reverses by the layered hexagonal structure, in μC/cm²": {"r²SCAN+rVV10": 14.8, "r²SCAN": 14.6, "PBEsol": 15.2, "LDA": 15.6, "methods_agree_on_the_sign": "yes"}}, "r²SCAN+rVV10_structure_at_the_top_by_the_layered_hexagonal_structure": {"cell_A": [[9.006, 0.0, 0.0], [0.0, 10.399, 0.0], [0.0, 0.0, 9.346]], "fractional_positions": {"Al": "0.9949 0.0017 0.9656; 0.1632 0.2546 0.9665; 0.9966 0.1682 0.2229; 0.1653 0.4154 0.2234; 0.0027 0.9993 0.4696; 0.1688 0.2473 0.4722; 0.9986 0.1677 0.7132; 0.1691 0.4183 0.7157; 0.9940 0.4981 0.9717; 0.1666 0.7464 0.9718; 0.9958 0.6668 0.2166; 0.1666 0.9189 0.1930; 0.0000 0.5011 0.4663; 0.1677 0.7548 0.4635; 0.0011 0.6651 0.7183; 0.1683 0.9173 0.7424; 0.3361 0.0013 0.9676; 0.5070 0.2588 0.9832; 0.3359 0.1679 0.1956; 0.5137 0.4243 0.2669; 0.4971 0.2462 0.4546; 0.3390 0.1725 0.7437; 0.3384 0.4986 0.9868; 0.5055 0.7404 0.9510; 0.3371 0.6681 0.2242; 0.5035 0.9095 0.1923; 0.3310 0.5010 0.4536; 0.4960 0.7548 0.4821; 0.3337 0.6616 0.7125; 0.5011 0.9151 0.7396; 0.6708 0.0000 0.9677; 0.8308 0.2547 0.9636; 0.6689 0.1669 0.2286; 0.8247 0.4239 0.2604; 0.6634 0.9976 0.4659; 0.8328 0.2529 0.4710; 0.6644 0.1699 0.7066; 0.8244 0.4218 0.6767; 0.6654 0.5000 0.9680; 0.8279 0.7450 0.9522; 0.8316 0.9113 0.2233; 0.8352 0.7482 0.4806; 0.6640 0.6514 0.6688; 0.8314 0.9147 0.7105", "Si": "0.3331 0.0008 0.4680; 0.5054 0.4190 0.6692; 0.6660 0.6607 0.2666", "N": "0.9982 0.9985 0.2194; 0.1677 0.2474 0.2161; 0.0006 0.1659 0.4694; 0.1668 0.4137 0.4688; 0.0006 0.9982 0.7159; 0.1685 0.2495 0.7226; 0.9975 0.1677 0.9668; 0.1673 0.4220 0.9702; 0.9981 0.4997 0.2264; 0.1666 0.7515 0.2132; 0.0044 0.6697 0.4662; 0.1771 0.9228 0.4676; 0.9982 0.4984 0.7116; 0.1690 0.7504 0.7221; 0.9977 0.6669 0.9687; 0.1651 0.9173 0.9678; 0.3379 0.9986 0.2004; 0.5003 0.2543 0.2329; 0.3322 0.1559 0.4687; 0.5014 0.4164 0.4727; 0.3356 0.0034 0.7352; 0.4995 0.2606 0.7055; 0.3374 0.1717 0.9707; 0.4987 0.4184 0.9641; 0.3370 0.4986 0.2328; 0.5109 0.7448 0.2289; 0.3313 0.6685 0.4663; 0.4887 0.9232 0.4671; 0.3446 0.4938 0.7084; 0.5023 0.7486 0.7036; 0.3349 0.6660 0.9704; 0.5026 0.9107 0.9648; 0.6658 0.9986 0.2165; 0.8318 0.2558 0.2275; 0.6662 0.1641 0.4670; 0.8271 0.4223 0.4690; 0.6650 0.0013 0.7172; 0.8322 0.2530 0.7071; 0.6657 0.1660 0.9682; 0.8313 0.4170 0.9681; 0.6665 0.5117 0.2042; 0.8217 0.7432 0.2291; 0.6631 0.6662 0.4631; 0.8336 0.9168 0.4692; 0.6549 0.4933 0.7318; 0.8283 0.7447 0.7029; 0.6678 0.6655 0.9717; 0.8339 0.9116 0.9647"}}, "run_times": ["one route's r²SCAN+rVV10 relaxations and elastic bands in our DFT code, with starts and steps from PET-MAD (95 atoms): 495 s on 8 vCPUs (AMD EPYC 9755).", "a search for paths with PET-MAD, and its r²SCAN+rVV10 saddles in our DFT code, 2 runs (95 atoms): 2,677 to 4,144 s each on 16 vCPUs (Intel Xeon 6975P-C, Intel Xeon Platinum 8375C).", "r²SCAN+rVV10 single points in our DFT code, with a search for lower electronic states and Bader charges (95 atoms): 242 s on 8 vCPUs (AMD EPYC 9755).", "the phases, bands and saddle relaxed again in r²SCAN, in our DFT code, with steps from PET-MAD (95 atoms): 582 s on 8 vCPUs (AMD EPYC 9755).", "r²SCAN single points in our DFT code, with a search for lower electronic states (95 atoms): 56 s on 8 vCPUs (AMD EPYC 9755).", "the phases, bands and saddle relaxed again in PBEsol, in our DFT code, with steps from PET-MAD (95 atoms): 289 s on 8 vCPUs (AMD EPYC 9755).", "PBEsol single points in our DFT code, with a search for lower electronic states (95 atoms): 34 s on 8 vCPUs (AMD EPYC 9755).", "the phases, bands and saddle relaxed again in LDA, in our DFT code, with steps from PET-MAD (95 atoms): 442 s on 8 vCPUs (AMD EPYC 9755).", "LDA single points in our DFT code, with a search for lower electronic states (95 atoms): 32 s on 8 vCPUs (AMD EPYC 9755).", "HSE06 single points in our DFT code, with a search for lower electronic states (95 atoms): 21 s on one H100.", "r²SCAN+rVV10 single points in our DFT code, with a search for lower electronic states and Berry phases (95 atoms): 114 s on 8 vCPUs (AMD EPYC 9755).", "r²SCAN single points in our DFT code, with a search for lower electronic states and Berry phases (95 atoms): 112 s on 8 vCPUs (AMD EPYC 9755).", "PBEsol single points in our DFT code, with a search for lower electronic states and Berry phases (95 atoms): 77 s on 8 vCPUs (AMD EPYC 9755).", "LDA single points in our DFT code, with a search for lower electronic states and Berry phases (95 atoms): 53 s on 8 vCPUs (AMD EPYC 9755)."]}